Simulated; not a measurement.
{"formula": "Ag2GaAlSe4", "space_group": "I-4", "property": "infrared spectrum", "method": {"name": "r²SCAN+rVV10, from the harmonic vibrations at Γ and the Born charges, with the response to a field in r²SCAN", "program": "dft", "known_error": "In our tests of r²SCAN on 200 measured infrared and Raman lines of 41 crystals, half of the frequencies were within 1.6% and nine in ten within 7%, soft ones worst, but no intensity was compared with a measurement."}, "notes": ["By symmetry, the optical modes are 3A, seen in Raman spectra alone; and 6B + 6E, seen in both Raman and infrared spectra.", "The lines are at their harmonic, transverse frequencies. Stability away from Γ wasn't calculated. Only some are described one by one, mostly the strongest. Intensities are areas, averaged over directions and for a mole of the formula as it's written. A relative one has the largest as 100. Brackets give the direction of the field that is absorbed. Only the main shares of the kinetic energy are given. A line with no motion named may still stretch bonds.", "The remaining notes are on the crystal's structure and ground state.", "r²SCAN+rVV10 puts Cu's and Ag's filled d levels too high, so such a compound's gap is typically 0.6 to 1.1 eV too narrow, and can close."], "values": {"infrared_active_lines": 12, "strongest_line_cm-1": 354, "its_intensity_km_per_mol": 649, "total_intensity_km_per_mol": 1676, "highest_polar_longitudinal_frequency_cm-1": 373, "lines": [{"frequency_cm-1": 22, "symmetry": "E (⊥ c)", "relative_intensity": 0, "raman_active": true, "kinetic_energy": "Ag 65%, Se 32%"}, {"frequency_cm-1": 87, "symmetry": "E (⊥ c)", "relative_intensity": 2, "raman_active": true, "kinetic_energy": "Ag 39%, Se 35%, Ga 20%"}, {"frequency_cm-1": 141, "symmetry": "E (⊥ c)", "relative_intensity": 12, "raman_active": true, "kinetic_energy": "Se 49%, Ag 31%"}, {"frequency_cm-1": 150, "symmetry": "B (∥ c)", "relative_intensity": 15, "raman_active": true, "kinetic_energy": "Se 68%, Ag 19%"}, {"frequency_cm-1": 159, "symmetry": "E (⊥ c)", "relative_intensity": 6, "raman_active": true, "kinetic_energy": "Se 68%, Ag 31%"}, {"frequency_cm-1": 243, "symmetry": "B (∥ c)", "relative_intensity": 23, "raman_active": true, "kinetic_energy": "Ga 50%, Se 49%", "motion": "stretches Ga–Se"}, {"frequency_cm-1": 245, "symmetry": "E (⊥ c)", "relative_intensity": 51, "raman_active": true, "kinetic_energy": "Ga 52%, Se 47%", "motion": "stretches Ga–Se"}, {"frequency_cm-1": 344, "symmetry": "B (∥ c)", "relative_intensity": 49, "raman_active": true, "kinetic_energy": "Al 81%, Se 18%", "motion": "stretches Al–Se"}, {"frequency_cm-1": 354, "symmetry": "E (⊥ c)", "relative_intensity": 100, "raman_active": true, "kinetic_energy": "Al 81%, Se 18%", "motion": "stretches Al–Se"}], "all_absorbing_lines_cm-1": [22, 53, 58, 87, 141, 150, 159, 166, 243, 245, 344, 354], "their_relative_intensities": [0, 0, 0, 2, 12, 15, 6, 0, 23, 51, 49, 100]}, "structure": {"cell": {"a": 5.984, "c": 10.888}, "sites": [["Ag", "2a", 0, 0, 0], ["Ag", "2c", 0, 0.5, 0.25], ["Ga", "2b", 0, 0, 0.5], ["Al", "2d", 0, 0.5, 0.75], ["Se", "8g", 0.2163, 0.251, 0.626]], "relaxed_in": "r²SCAN+rVV10", "starting_structure": "a calculated one from the Open Quantum Materials Database"}, "ground_state": {"method": "r²SCAN+rVV10", "program": "dft", "energy_above_hull_meV_per_atom": 1, "magnetic_order": "none"}, "notes_on_the_results": {"notes": ["The Born charges, as means over directions and each element's atoms, are 1.14 for Ag, 2.71 for Ga, 2.56 for Al and −1.88 for Se."]}, "run_times": {"this_property": ["r²SCAN+rVV10 finite-difference Γ-point phonons with their ground state (8 atoms, 128 k-points): 3.1 min on 16 vCPUs (AMD EPYC).", "r²SCAN DFPT permittivity and Born charges with their ground state (8 atoms, 128 k-points, 192-point k-mesh for the field's response in a reduced basis): 2.6 min on 16 vCPUs (AMD EPYC).", "Together these used 91 vCPU-minutes."]}}